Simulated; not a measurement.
{"kind": "a ferroelectric domain wall's energy and its barrier to moving", "material": "GaN", "phase": "wurtzite (P6₃mc), whose non-polar parent has flat hexagonal layers. That phase is assumed, and needn't be the stable one, nor switch in practice", "condition": "a bulk crystal strained across its polar axis, by −1% in both directions, with c relaxed, as in a film", "wall": "180° wall on (10-10), the zigzag inversion boundary IDB*", "method": "Plane-wave PAW DFT at 0 K, with no applied field and no zero-point energy, in our DFT code, whose builds are named with the runs below. The main method is r²SCAN+rVV10, on whose forces the structures were relaxed. The periodic cell has 36 sites and two walls, and is 25 Å long. Its first two vectors are the single domain's, and its third was free, under that domain's own stress, so that the energies are enthalpies. The two domains were joined at a plane and relaxed, from 3 starts. The learned potential PET-MAD then relaxed 15 shaken or shifted copies of one wall, and found no other low form that passed our tests. The step is a climbing elastic band of 7 images, on which one wall moves by 2.72 Å to its next like place, everywhere at once. PET-MAD relaxed 4 starting paths, and DFT 1 of them, with steps that the potential proposed. All that was done again in r²SCAN and PBEsol, each from its own relaxed crystal. The values in LDA and HSE06 are single points on the main method's structures, stretched to each one's own lattice, which tend to agree better than separate relaxations would. Our DFT code's energies are on a 4×6×1 k-mesh through Γ, where the relaxations had it shifted, at a cutoff of 540 eV (510 in HSE06). Its search for lower electronic states was on for each of those points, which were closed shells, without spin. A real wall moves far more easily, by small nuclei and with the help of heat.", "numerical_checks": "In a few early wurtzites and PbTiO₃, VASP's wall energies and barriers on the same structures lay within 3% of these. In 19 walls a search three times as wide changed no energy by over 0.1%, and lowered no barrier by over 3.4 mJ/m² (7%). In short cells of 17 wurtzites and PbTiO₃ the RPA's wall energies lay 3 to 14% over r²SCAN's, and its barriers within 9%. In AgI, CuI and CuBr its energies were 25 to 290% higher, and its barriers up to 41%. In nine fluorites its energies lay within 3%, but for the Pbca wall's, which were about 10 mJ/m² (35 to 71%) lower, and its barriers were up to 54% higher. In longer cells GaN's values moved by under 1%, and the energy and barrier of PbTiO₃'s 90° wall by 1.5 and 11%.", "series": ["The 180° wall on (10-10), the zigzag inversion boundary IDB*, in bulk GaN that is strained across its polar axis, changing the biaxial strain"], "lab_check": "No measured barrier or binding energy was found, nor any directly measured wall energy, so those are unchecked. The main method met five of six marks on walls' structure and gap, which were set beforehand. At GaN's (10-10) wall one domain's Ga layers lie 7.5 pm along c from the other's N layers, against a measured 8 ± 1 (7% less), and the wall expands by 4.7 pm, against 0 ± 4, which is the miss (1.7% of the planes' spacing; Labat et al., doi:10.1021/acsnano.5b03857). That plane is lower than (11-20), as is seen. The gap there is unchanged within 0.4%, where luminescence suggests a fall of 0.55% (arXiv:1607.04036). That met its mark only barely, so small changes of a gap shouldn't be trusted. In GaN with 31% Sc, the steps between facing columns are 2% larger for the metals, and 15% smaller for N, than those imaged in a film that its authors modelled at that share (arXiv:2312.08645).", "wall_energy_mJ_per_m2": {"r²SCAN+rVV10": 363.0, "r²SCAN": 341.2, "PBEsol": 338.3, "LDA": 370.0, "HSE06": 329.2}, "barrier_to_one_step_mJ_per_m2": {"r²SCAN+rVV10": 604.3, "r²SCAN": 596.5, "PBEsol": 578.4, "LDA": 616.6, "HSE06": 598.9}, "agreement": "The methods agree on the sign of the wall's energy, and span 11% of the largest value. The methods agree on the sign of the barrier, and span 6% of the largest value.", "frame": "The wall lies in the xy plane, with the domain A above it and B below, and a step moves it upwards, so that B grows. From the non-polar parent, A's cations are shifted against its anions towards +x, and B's towards −x, and at a 90° wall both towards +z as well. A row is a line of atoms along x.", "in_r²SCAN+rVV10": {"single_domain": {"lattice_Å": {"a": 3.145, "c": 5.2}, "tensile_stress_GPa": {"a": -4.7, "c": 0.0}, "change_of_polarisation_as_the_wall_passes_by_Berry_phases_µC_per_cm2": 276.6}, "expansion_across_the_wall_pm": 4, "offset_of_A's_cation_lattice_from_B's_along_x_and_y_pm": [73, 0], "rows_across_the_wall": {"columns": "element, height above the wall (Å), shift along x (Å) from the middle of its three anions in the basal plane and the two along c", "rows": ["Ga -4.5 -0.653", "Ga -3.6 -0.660", "Ga -1.8 -0.654", "Ga -0.9 -0.521", "Ga 0.9 0.521", "Ga 1.8 0.654", "Ga 3.6 0.661", "Ga 4.5 0.653", "Ga 6.4 0.655"]}, "bonds_and_charges": {"about": "An ion's neighbours are the counter-ions within 1.27 times the mean of its three shortest bonds.", "in_a_domain": {"Ga": {"ions_by_number_of_neighbours": {"4": 2}, "shortest_mean_longest_bond_Å": [1.93, 1.934, 1.946], "least_and_most_Bader_charge": [1.67, 1.67]}, "N": {"least_and_most_Bader_charge": [-1.67, -1.67]}}, "within_2.9_Å_of_the_wall": {"Ga": {"ions_by_number_of_neighbours": {"4": 4}, "shortest_mean_longest_bond_Å": [1.908, 1.927, 1.975], "least_and_most_Bader_charge": [1.67, 1.69]}, "N": {"least_and_most_Bader_charge": [-1.69, -1.67]}}, "the_same_at_the_top_of_the_step": {"Ga": {"ions_by_number_of_neighbours": {"3": 1, "4": 4}, "shortest_mean_longest_bond_Å": [1.871, 1.919, 2.039], "least_and_most_Bader_charge": [1.65, 1.69]}, "N": {"least_and_most_Bader_charge": [-1.71, -1.67]}}}, "step": {"wall's_area_in_the_cell_Å2": 16.4, "images'_energies_meV": [0, 81, 409, 617, 545, 617, 401, 69, 0], "share_of_the_step's_dipole_by_formal_charges": [0.0, 0.06, 0.18, 0.34, 0.52, 0.67, 0.82, 0.95, 1.0], "furthest_move": "Ga, by 0.70 Å", "order": "The cell's 2 moving rows go one after another.", "field_that_would_tilt_every_image_below_the_start_to_first_order_MV_per_cm": 30.0}}, "in_r²SCAN": {"lattice_Å": {"a": 3.152, "c": 5.209}, "tensile_stress_GPa": {"a": -4.7, "c": 0.0}, "change_of_polarisation_as_the_wall_passes_by_Berry_phases_µC_per_cm2": 275.1}, "in_PBEsol": {"lattice_Å": {"a": 3.151, "c": 5.211}, "tensile_stress_GPa": {"a": -4.4, "c": 0.0}, "change_of_polarisation_as_the_wall_passes_by_Berry_phases_µC_per_cm2": 275.6}, "band_edges": {"about": "On the k-mesh, with the potentials lined up in the middles of the domains.", "r²SCAN+rVV10": {"gap_of_a_single_domain_eV": 2.411, "gap_of_the_cell_with_walls_eV": 2.47, "shifts_of_its_valence_and_conduction_edges_eV": [-0.02, 0.04]}, "HSE06": {"gap_of_a_single_domain_eV": 3.276, "gap_of_the_cell_with_walls_eV": 3.336, "shifts_of_its_valence_and_conduction_edges_eV": [-0.02, 0.04]}}, "structure_in_r²SCAN+rVV10": {"about": "The atoms within 5.5 Å of the plane where the domains were joined, in Å.", "cell": [[5.2, 0.0, 0.0], [0.0, 3.145, 0.0], [0.0, 1.572, 24.603]], "atoms": ["Ga -0.451 1.573 -4.552", "N 2.802 1.573 -4.556", "Ga 2.143 0.000 -3.656", "N 0.201 0.000 -3.648", "Ga -0.452 0.000 -1.822", "N 2.812 0.000 -1.837", "Ga 2.167 1.573 -0.962", "N 0.192 1.573 -0.954", "Ga 0.255 1.573 0.974", "N 2.230 1.573 0.966", "Ga 2.874 3.145 1.834", "N -0.390 3.145 1.849", "Ga 0.279 3.145 3.668", "N 2.221 3.145 3.660", "Ga 2.873 1.573 4.565", "N -0.380 1.573 4.568"]}, "run_times": ["r²SCAN+rVV10 relaxation of the unit cell in our DFT code, with starts or steps proposed by the learned potential PET-MAD, and its Berry phases, 2 runs (4 atoms): 25 to 26 s each on 8 vCPUs (AMD EPYC).", "r²SCAN+rVV10 relaxations and elastic bands of a clean wall in our DFT code, with starts or steps proposed by the learned potential PET-MAD (36 atoms): 298 s on 8 vCPUs (AMD EPYC).", "r²SCAN+rVV10 single points in our DFT code, with a search for lower electronic states (36 atoms): 42 s on 8 vCPUs (AMD EPYC).", "LDA relaxation of the unit cell in our DFT code, with starts or steps proposed by the learned potential PET-MAD, and its Berry phases, 2 runs (4 atoms): 28 to 38 s each on 8 vCPUs (AMD EPYC).", "LDA single points in our DFT code, with a search for lower electronic states (36 atoms): 25 s on 8 vCPUs (AMD EPYC).", "HSE06 relaxation of the unit cell in our DFT code, with starts or steps proposed by the learned potential PET-MAD, 2 runs (4 atoms): 26 to 28 s each on 8 vCPUs (AMD EPYC).", "HSE06 single points in our DFT code, with a search for lower electronic states (36 atoms): 24 s on one H200.", "r²SCAN relaxation of the unit cell in our DFT code, with starts or steps proposed by the learned potential PET-MAD, and its Berry phases, 2 runs (4 atoms): 25 to 42 s each on 8 vCPUs (AMD EPYC).", "r²SCAN relaxations and elastic bands of a clean wall in our DFT code, with starts or steps proposed by the learned potential PET-MAD (36 atoms): 498 s on 8 vCPUs (AMD EPYC).", "r²SCAN single points in our DFT code, with a search for lower electronic states (36 atoms): 32 s on 8 vCPUs (AMD EPYC).", "PBEsol relaxation of the unit cell in our DFT code, with starts or steps proposed by the learned potential PET-MAD, and its Berry phases, 2 runs (4 atoms): 22 to 41 s each on 8 vCPUs (AMD EPYC).", "PBEsol relaxations and elastic bands of a clean wall in our DFT code, with starts or steps proposed by the learned potential PET-MAD (36 atoms): 463 s on 8 vCPUs (AMD EPYC).", "PBEsol single points in our DFT code, with a search for lower electronic states (36 atoms): 27 s on 8 vCPUs (AMD EPYC)."]}